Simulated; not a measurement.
{"formula": "ScNiSi2", "space_group": "Cmcm", "property": "Bader charges", "method": {"name": "r²SCAN, with Bader's analysis of the density", "program": "our DFT code", "known_error": "In our tests on over 100 crystals, our DFT code's and VASP's mean charges of an element differed by 0.01 e in the median, and by about 0.3 e at most, in perchlorates, where our DFT code's match a calculation with all the electrons."}, "notes": ["Sites are numbered by element in the order of the structure's list, and are given only where an element's atoms differ by 0.05 e or more.", "A Bader charge is not an oxidation state: in a salt it's usually smaller, and in an alloy it also counts how the atoms share the space.", "Our own script averages the atoms' charges, and gives any maximum of the density on a bond between two like atoms of a non-metal or metalloid to those atoms.", "Electrons between the atoms, as in an electride, count as an atom's unless the density has a maximum there."], "values": {"mean_charges_e": {"Sc": 1.6, "Ni": -1.16, "Si": -0.22}, "charges_of_unlike_sites_e": {"Si1": -0.72, "Si2": 0.29}, "mean_basin_volumes_Å3": {"Sc": 11.0, "Ni": 15.3, "Si": 16.3}}, "structure": {"cell": {"a": 3.738, "b": 16.669, "c": 3.779}, "sites": [["Sc", "4c", 0, 0.102, 0.25], ["Ni", "4c", 0, 0.3283, 0.25], ["Si", "4c", 0, 0.4598, 0.25], ["Si", "4c", 0, 0.7492, 0.25]], "relaxed_in": "r²SCAN", "starting_structure": "a calculated one from the Alexandria database"}, "ground_state": {"method": "r²SCAN", "program": "our DFT code", "energy_above_hull_meV_per_atom": 0, "magnetic_order": "none"}, "run_times": {"this_property": ["Our DFT code, r²SCAN single point with Bader charges (8 atoms, 720 k-points): 35 s on 4 vCPUs (AMD EPYC)."]}}